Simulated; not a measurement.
{"formula": "Ce3Au3Bi4", "space_group": "I-43d", "property": "a calculation that gave no result", "of": {"calculation": "small strains"}, "method": {"name": "small strains, for the crystal as relaxed in r²SCAN+rVV10", "program": "The DFT code for the ground state"}, "notes": ["The remaining notes are on the crystal's structure and ground state.", "r²SCAN leaves the 4f electron of trivalent Ce at the Fermi level, which can make an insulator a metal. A partly filled 4f shell has several states in r²SCAN, and a calculation can end in one that is up to 0.1 eV per atom above the lowest.", "The ground state leaves out spin–orbit coupling, which may narrow or close its gap.", "In our tests on intermetallic compounds and pnictides of trivalent Ce, HSE06 narrowed the gap in over a third, and widened it in most others. So the gap in r²SCAN+rVV10 can be too wide as well as too narrow.", "r²SCAN+rVV10 can choose the wrong magnetic order, or give one to a crystal that really has none."], "caution": "The crystal's structure or ground state is in some doubt; see the notes after the results.", "structure": {"cell": {"a": 10.264}, "sites": [["Ce", "12a", 0.375, 0, 0.25], ["Au", "12b", 0.875, 0, 0.25], ["Bi", "16c", 0.0882, 0.0882, 0.0882]], "relaxed_in": "r²SCAN+rVV10", "starting_structure": "a calculated one from the Materials Project"}, "ground_state": {"method": "r²SCAN+rVV10", "program": "dft", "energy_above_hull_meV_per_atom": 0, "magnetic_order": "antiferromagnetic", "kind_of_order_is_decided_in_this_method": false}, "notes_on_the_results": {"notes": ["A strained cell's calculation didn't finish.", "The remaining notes are on the crystal's structure and ground state.", "The magnetic order is undecided, since the lowest states are too close to rank with confidence.", "The gap depends on the order: in r²SCAN+rVV10 and on the same k-points, another state, with a net moment of 1.0 μB per formula unit, has a gap that is 0.05 eV narrower.", "The magnetic order is in doubt, since the runs that ranked the orders may have filled the orbitals differently."]}, "run_times": {"this_calculation": ["r²SCAN+rVV10 relaxation in a fixed cell for the elastic constants, with its SCF unconverged, 3 runs (20 atoms, 5×5×5 k-mesh, spin-polarised): 21 to 35 min each on 16 vCPUs (AMD EPYC), summing to 79 min.", "r²SCAN+rVV10 relaxation in a fixed cell for the elastic constants, unfinished (20 atoms, 5×5×5 k-mesh, spin-polarised): 5.0 h on 32 vCPUs (AMD EPYC).", "Together these used 181 vCPU-hours."]}}